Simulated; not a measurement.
{"formula": "Ti3V", "space_group": "Fm-3m", "property": "Bader charges", "method": {"name": "r²SCAN, with Bader's analysis of the density", "program": "our DFT code", "known_error": "In our tests on over 100 crystals, our DFT code's and VASP's mean charges of an element differed by 0.01 e in the median, and by about 0.3 e at most, in perchlorates, where our DFT code's match a calculation with all the electrons."}, "notes": ["Sites are numbered by element in the order of the structure's list, and are given only where an element's atoms differ by 0.05 e or more.", "A Bader charge is not an oxidation state: in a salt it's usually smaller, and in an alloy it also counts how the atoms share the space.", "Our own script averages the atoms' charges, and gives any maximum of the density on a bond between two like atoms of a non-metal or metalloid to those atoms.", "Electrons between the atoms, as in an electride, count as an atom's unless the density has a maximum there.", "The remaining notes are on the crystal's structure and ground state.", "r²SCAN can give a metal moments that are too large, or that the real one lacks, and can choose the wrong order."], "values": {"mean_charges_e": {"Ti": 0.36, "V": -1.08}, "charges_of_unlike_sites_e": {"Ti1": 0.2, "Ti2": 0.44}, "mean_basin_volumes_Å3": {"Ti": 15.3, "V": 21.5}}, "structure": {"cell": {"a": 6.462}, "sites": [["Ti", "4a", 0, 0, 0], ["Ti", "8c", 0.25, 0.25, 0.25], ["V", "4b", 0.5, 0.5, 0.5]], "relaxed_in": "r²SCAN", "starting_structure": "a calculated one from the Open Quantum Materials Database"}, "ground_state": {"method": "r²SCAN", "program": "our DFT code", "energy_above_hull_meV_per_atom": 0, "magnetic_order": "ferrimagnetic"}, "notes_on_the_results": {"notes": ["The remaining notes are on the crystal's structure and ground state.", "The crystal's relaxation began in space group Pmmn with 8 atoms in the primitive cell, and ended within 0.03 Å of the higher symmetry of space group Fm-3m."]}, "run_times": {"this_property": ["Our DFT code, r²SCAN single point with Bader charges (8 atoms, 640 k-points, spin-polarised): 31 s on 16 vCPUs (AMD EPYC)."]}}